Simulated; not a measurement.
{"formula": "Tl2MgSnO6", "space_group": "R3", "property": "relaxed structure and formation energy", "method": {"name": "r²SCAN", "program": "our DFT code", "known_error": "On oxides and halides in our tests, it missed measured formation enthalpies by 0.07 eV per atom and volumes by 1% on average. Its competing phases and elements may have used any of our builds. Put on one zero, their energies agreed within 0.13 meV per atom in nine of ten, but about one magnetic run in fifty ended in another state."}, "notes": ["A learned potential took the relaxation's first steps, and DFT finished it. No distortion of lower symmetry was looked for, except any that an order of spins or orbitals brings, so the crystal may be unstable against one.", "The values with spin–orbit coupling rest on a further run, with no atom moved. All the others leave it out. In our tests on six compounds, our DFT code and VASP differed by 0.01 eV per atom on average in the coupling's effect on the formation energy.", "The hull is built from a list of measured and predicted phases of these elements, in the same method. Most of those were relaxed by a learned potential and then loosely by DFT, which in a few left the potential's cell as it was.", "Without spin–orbit coupling, which lowers free atoms of Tl, Pb, Bi and Po, the cohesive energy is too high.", "A label such as Tl1 counts that element's sites, in the structure's order.", "The formation energy is relative to hcp Tl, hcp Mg, grey Sn and O₂ molecules.", "Our list of phases has no other structure of this formula, so none was compared.", "The gap of an oxide of Zn, Cd, In or tetravalent Sn in r²SCAN is often half the real one."], "values": {"formation_energy_eV_per_atom": -1.537, "energy_above_hull_meV_per_atom": 15, "cohesive_energy_eV_per_atom": 4.16, "band_gap_eV": 1.04, "gap_is_direct": true, "least_direct_gap_eV": 1.04, "density_g_per_cm3": 8.62, "volume_Å3_per_atom": 12.48, "magnetic_order": "none", "formation_energy_with_spin_orbit_eV_per_atom": -1.517, "band_gap_with_spin_orbit_eV": 1.01, "least_direct_gap_with_spin_orbit_eV": 1.01, "dimensions_of_bonding": 3, "is_polar": true, "nearest_neighbours_Å": {"Sn–O": 2.05, "Mg–O": 2.08, "Tl–O": 2.18}, "neighbours": {"Tl1": "6 O (3 at 2.18 and 3 at 2.47 Å)", "Tl2": "6 O (3 at 2.19 and 3 at 2.45 Å)", "Mg": "6 O (3 at 2.08 and 3 at 2.15 Å) [MgO₆ octahedron, angles 83 to 98°]", "Sn": "6 O (3 at 2.05 and 3 at 2.10 Å) [SnO₆ octahedron, angles 84 to 97°]", "O1": "1 Sn at 2.05 Å, 1 Mg at 2.15 Å and 2 Tl at 2.19 and 2.47 Å", "O2": "1 Mg at 2.08 Å, 1 Sn at 2.10 Å and 2 Tl at 2.18 and 2.45 Å"}, "shortest_distances_of_other_pairs_Å": {"Tl–Sn": 3.17, "Tl–Mg": 3.2, "Mg–Sn": 3.95, "Tl–Tl": 3.97}, "lowest_mixture_of_other_formulas": [{"formula": "Tl15SnO24", "space_group": "R-3", "share_of_atoms": 0.533, "formation_energy_eV_per_atom": -0.876, "structure_is_by_analogy": true}, {"formula": "Mg2SnO4", "space_group": "P4_122", "share_of_atoms": 0.35, "formation_energy_eV_per_atom": -2.511, "structure_is_from": "Alexandria"}, {"formula": "SnO2", "space_group": "P4_2/mnm", "share_of_atoms": 0.11, "formation_energy_eV_per_atom": -1.869, "structure_is_from": "the Materials Project"}, {"formula": "O2", "space_group": "C2/m", "share_of_atoms": 0.007, "formation_energy_eV_per_atom": -0.028, "structure_is_from": "the Materials Project"}], "energy_above_that_mixture_meV_per_atom": 15}, "structure": {"cell": {"a": 5.507, "c": 14.257}, "sites": [["Tl", "3a", 0, 0, 0], ["Tl", "3a", 0, 0, 0.5003], ["Mg", "3a", 0, 0, 0.2248], ["Sn", "3a", 0, 0, 0.7228], ["O", "9b", 0.0573, 0.3472, 0.7949], ["O", "9b", 0.0599, 0.7049, 0.2958]], "relaxed_in": "r²SCAN", "before_relaxation": {"source": "a calculated one from the Alexandria database", "space_group": "R3", "cell": {"a": 5.577, "c": 14.529}, "sites": [["Tl", "3a", 0, 0, 0], ["Tl", "3a", 0, 0, 0.5001], ["Mg", "3a", 0, 0, 0.2229], ["Sn", "3a", 0, 0, 0.7205], ["O", "9b", 0.0574, 0.3481, 0.7923], ["O", "9b", 0.0595, 0.7043, 0.2931]]}}, "notes_on_the_results": {"notes": ["Through its 6 O, Tl1 shares a face with 1 Mg, edges with 3 Sn, and corners with 6 Tl (Tl–O–Tl 117 to 118°) and 3 Mg. Through its 6 O, Tl2 shares a face with 1 Sn, edges with 3 Mg, and corners with 6 Tl (Tl–O–Tl 117 to 118°) and 3 Sn. Through its 6 O, Mg shares a face with 1 Tl, edges with 3 Tl, and corners with 3 Tl and 6 Sn. Through its 6 O, Sn shares a face with 1 Tl, edges with 3 Tl, and corners with 3 Tl and 6 Mg.", "No moments survive from a start with parallel spins.", "The band gap is direct, at Γ."]}, "run_times": {"relaxation_and_ground_state": ["The learned potential PET-MAD, first guess at the structure, which DFT may not use (10 atoms): 9 s on 4 vCPUs (AMD EPYC).", "Our DFT code, r²SCAN single point, 3 runs (10 atoms): from 4 s (4×4×4 k-mesh) to 16 s (7×7×7 k-mesh) on 4 vCPUs (Intel Xeon), summing to 28 s.", "Our DFT code, r²SCAN relaxation (10 atoms, 4×4×4 k-mesh, 6 steps): 12 s on 4 vCPUs (Intel Xeon).", "Our DFT code, r²SCAN single point with band energies, 3 runs (10 atoms, 4×4×4 k-mesh): from 8 s (bands at 3 k-points) to 15 s (bands at 88 k-points) on 4 vCPUs (Intel Xeon), summing to 31 s.", "Our DFT code, r²SCAN+SOC single point with band energies (10 atoms, 4×4×4 k-mesh, bands at 9 k-points): 10 s on 4 vCPUs (Intel Xeon).", "Together these used 6.0 vCPU-minutes."]}}